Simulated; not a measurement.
{"formula": "BaMgPd2", "space_group": "R-3m", "property": "orbital make-up of the electronic states", "method": {"name": "r²SCAN, with Löwdin's projections of the states", "program": "our DFT code", "known_error": "In our tests on 61 crystals, our DFT code and VASP agreed within 0.05 eV on a centre and 1 point on a share nine times in ten, but another choice of orbitals often changes a share by 10 to 60% of itself, and typically moves a centre by 0.1 eV, or by 0.3 for an early metal's d and 0.7 for a metal's p."}, "notes": ["Our DFT code projects the states on free atoms' orbitals, made orthogonal by Löwdin's method, and our own script averages over energy, so counts and shares are approximate.", "A shell's centre is the mean energy of the middle 80% of its filled states, over all its element's atoms, and its marks are the means around their 10% and 90% points. Its count includes its share of the bonds, so a formally empty shell has one too.", "Energies are from the Fermi level, and states are counted down to −12 eV, or −17 for Ba 5p. A shell may have gaps between its marks, so its centre is a mean and needn't be a level. Weight in a distant band can pull a mark far out, and the centre too.", "Densities of states are of both spins, and are converged to about 5%, except beside narrow peaks and in dips. Those at the Fermi level are averaged over about 0.1 eV, so beside a steep edge they take in its tail.", "The empty d shell of Ba is projected on for the shares, and not for the counts.", "The d shell of Ba is wide enough to take in part of the neighbours' states, so its weight at the Fermi level can be too high.", "These states are calculated without spin–orbit coupling, which would split Ba 5p."], "caution": "Some of these results are doubtful; see the notes after them.", "structure": {"cell": {"a": 4.585, "c": 16.581}, "sites": [["Ba", "3a", 0, 0, 0], ["Mg", "3b", 0, 0, 0.5], ["Pd", "6c", 0, 0, 0.1961]], "relaxed_in": "r²SCAN", "starting_structure": "a calculated one from the Alexandria database"}, "values": {"filled_shells": {"Ba 5p": {"electrons_per_atom": 6.0, "centre_eV": -13.71, "lower_mark_eV": -13.9, "upper_mark_eV": -13.6}, "Pd 4d": {"electrons_per_atom": 9.7, "centre_eV": -2.62, "lower_mark_eV": -3.7, "upper_mark_eV": -1.5}}, "states_at_the_fermi_level_per_eV_per_atom": 0.38, "mean_states_per_eV_per_atom_in_ranges_from_the_fermi_level": {"−1.5 to 0 eV": 0.5, "−0.3 to 0 eV": 0.43, "0 to 0.3 eV": 0.4, "0 to 1.5 eV": 0.47}, "shares_at_the_fermi_level_percent": {"Ba 5d": 36, "Pd 4d": 16, "the rest": 48}, "states_at_the_fermi_level_per_eV_per_atom_of_its_element": {"Ba 5d": 0.55, "Pd 4d": 0.12}}, "ground_state": {"method": "r²SCAN", "program": "our DFT code", "energy_above_hull_meV_per_atom": 72, "magnetic_order": "none"}, "notes_on_the_results": {"notes": ["Within 1.5 eV of the Fermi level the density of states, per eV and atom and averaged over about 0.1 eV, is highest (2.64) at the lower end of that range. Within 1.5 eV of the Fermi level it is lowest (0.22) at −1.20 eV.", "The rest of the states lies in shells that aren't named, such as most elements' outer s, or in no orbital, as between the atoms. At the Fermi level it is so large that the named shells are a poor description. Most metals' empty p shells aren't projected on, so their neighbours' counts and shares take in part of that weight."]}, "run_times": {"this_property": ["Our DFT code, r²SCAN single point with density of states, 2 runs (4 atoms, 9×9×9 k-mesh, 17×17×17 k-mesh for the density of states): 29 to 30 s each on 4 vCPUs (AMD EPYC).", "Of these, the runs added for the analysis of the shells (methods run: r²SCAN) used 1.9 vCPU-minutes.", "Of these, the runs added for the analysis of the Fermi level (methods run: r²SCAN) used 2.0 vCPU-minutes.", "A calculation may also rest on runs that weren't added for it."]}}